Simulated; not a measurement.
{"formula": "UGeI6", "space_group": "C2/m", "property": "refractive index and optical absorption", "method": {"name": "r²SCAN+rVV10 by independent particles, moved to HSE06's gap, without excitons, local fields, phonons or spin–orbit coupling", "program": "dft", "known_error": "We have no test on magnets, and in our tests on 54 other crystals with direct gaps over 1.2 eV, it missed the refractive index measured below the gap by 3% on average."}, "notes": ["Spin–orbit coupling, which is left out, splits a partly filled f shell, and may change the gap and this spectrum markedly.", "The onsets share the error of HSE06's gap. We have no test on such magnets, and in our tests on four magnetic dioxides of actinides HSE06 missed the measured gap by 0.3 eV on average.", "The remaining notes are on the crystal's structure and ground state.", "A partly filled 5f shell has several states in r²SCAN, and a calculation can end in one that is up to 0.1 eV per atom above the lowest, with another gap and another ranking of the magnetic orders.", "The ground state's moments on uranium are the spins alone, without the orbital moments that spin–orbit coupling brings. The real moments on uranium, and their order, may be quite different, or they may vanish.", "r²SCAN puts the filled 5f levels of uranium too high and the empty ones too low, so the real gap may be much wider than r²SCAN's, as it was by 1.5 to 2 eV in our tests of three dioxides.", "r²SCAN+rVV10 can choose the wrong magnetic order, or give one to a crystal that really has none."], "caution": "Some of these results are doubtful; see the notes after them.", "values": {"refractive_index_at_long_wavelengths": 2.34, "electronic_permittivity": 5.46, "refractive_index_at_589_nm": 2.53, "refractive_index_at_589_nm_by_polarisation": {"along b": 2.36, "at 49° from c": 2.55, "at 31° from a": 2.68}, "birefringence_at_long_wavelengths": 0.187, "birefringence_at_589_nm": 0.317, "abbe_number": null, "onset_of_direct_absorption_at_1_per_μm_eV": 2.24, "onset_above_band_gap_eV": 0.23, "onset_of_direct_absorption_at_10_per_μm_eV": 3.36, "direct_absorption_at_589_nm_per_μm": 0, "efficiency_of_an_ideal_solar_cell_0.5_μm_thick_by_direct_absorption_percent": 10.9}, "structure": {"cell": {"a": 7.36, "b": 12.649, "c": 7.399, "beta": 108.21}, "sites": [["U", "2a", 0, 0, 0], ["Ge", "2d", 0, 0.5, 0.5], ["I", "4i", 0.2512, 0, 0.7517], ["I", "8j", 0.2513, 0.1641, 0.2547]], "relaxed_in": "r²SCAN+rVV10", "starting_structure": "a calculated one from the Alexandria database"}, "ground_state": {"method": "r²SCAN+rVV10", "program": "dft", "energy_above_hull_meV_per_atom": 25, "magnetic_order": "antiferromagnetic", "kind_of_order_is_decided_in_this_method": false}, "notes_on_the_results": {"notes": ["Every transition is moved up by 1.23 eV, which makes the least direct gap 2.17 eV, as in HSE06. The band gap in HSE06 is 2.02 eV, and without phonons nothing is absorbed between the two.", "The transition across r²SCAN+rVV10's least direct gap is forbidden or nearly so: its Kane energy 2|p|²/m is under 0.01 eV. The first transition at that point whose mean Kane energy is 1 eV or more lies 2.66 eV higher.", "Some polarisation reaches 1 per μm at 2.21 eV, but from 2.35 to 2.58 eV none does, and only at 2.66 eV do they all. The first polarisation lies at 6° from a and the last along b, 90° apart. In between, the strongest absorption falls back to 0.01 per μm, at 2.52 eV.", "Up to 9 eV, the mean ε₂, smoothed by 0.1 eV, has peaks of 6.6 at 4.5 eV and 9.8 at 5.6 eV.", "The mean index rises by 0.2200 from 656 to 486 nm, for an Abbe number of 7.0, which doesn't count, since the crystal absorbs at or near those wavelengths.", "Sunlight (AM1.5G) offers 14.2 mA/cm² above the band gap of 2.02 eV, of which a film 500 nm thick on a mirror, with no reflection at its front, absorbs 7.0 by direct transitions. With only the radiative loss of a perfect absorber with that gap, a film's efficiency would be 10.9%. That is as uncertain as the absorption near the edge.", "The shift exceeds the gap that it corrects, so the strength of the absorption near the edge is uncertain. Where that absorption is strong, the index is uncertain too, even at long wavelengths. In a magnet one shift for all transitions is crude, and those within an ion's own shell, which colour many such crystals, are missing. Local fields would lower the index and the absorption most for light polarised perpendicular to its layers. In our tests on four layered semiconductors, that index less the one within the layers was 0.2 to 0.6 too high, so a large birefringence may be half the real one, and a small one many times too small or of the wrong sign. With uranium, spin–orbit coupling could lower the edge by anything from almost nothing to about 1.2 eV, and no value from this spectrum is corrected for that. If p, d or f levels of uranium and I form a band edge, spin–orbit coupling mixes them, which can brighten a weak or forbidden transition, though not one that parity forbids, and can shrink the spread between polarisations. r²SCAN+rVV10 misplaces the f levels of uranium, so the transitions from or to them are unreliable.", "A weaker band lies below the main absorption, and the onset at 1 per μm may be either's.", "The remaining notes are on the crystal's structure and ground state.", "The magnetic order is undecided, since the lowest states are too close to rank with confidence."]}, "run_times": {"this_property": ["HSE06 single point with band energies, 2 runs (16 atoms, 12 k-points, bands at 9 k-points, spin-polarised): 32 to 54 min each on 32 vCPUs (Intel Xeon).", "PBEsol+U single point, 2 runs (16 atoms, 4 k-points, spin-polarised): 17 s to 4.8 min each on 4 vCPUs (Intel Xeon).", "PBEsol+U search for the lowest filling of the orbitals (16 atoms, 4 k-points, spin-polarised, light settings): 6.8 min on 4 vCPUs (Intel Xeon).", "r²SCAN+rVV10 single point with independent-particle optics, 2 runs (16 atoms, 60 k-points, spin-polarised): 7.9 min (1 k-point for the optics, 53 empty bands) and 2.3 h (133 empty bands, k·p interpolation between the k-points) on 16 vCPUs (Intel Xeon).", "Together these used 86 vCPU-hours."]}}